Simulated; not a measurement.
{"defect": "N in place of O", "place": "9.7 Å from the electrode's outer plane at interface 1, in the monoclinic HfO₂", "stack": "monoclinic HfO₂(010) between Mo(110) electrodes", "series": ["N in place of O, in a stack of monoclinic HfO₂(010) between Mo(110) electrodes, by its depth", "Impurities in place of O in the middle of the oxide, in a stack of monoclinic HfO₂(010) between Mo(110) electrodes, by the element", "N in place of O in the middle of the oxide, for monoclinic HfO₂ between electrodes, by the electrode"], "model": "The clean cell has 243 atoms and an area of 107 Å², with sides of 10.6 and 10.2 Å. It repeats the electrode and the oxide with no vacuum, so it's a shorted capacitor with two interfaces, whose outer planes of metal are 21.0 Å apart. The electrode is 5 atomic planes of bcc Mo(110). It's strained by +2.5% and −1.0% in the plane, to fit the oxide, which has r²SCAN's lattice. The oxide has its exact formula, with no further oxygen for the electrode. From interface 1 to 2, its planes of 8 cations have 8, 16, 16, 16, 16, 16, 16 and 8 O atoms before, between and after them. The learned potential PET-MAD annealed its faces from 2200 K, with springs that kept the electrode whole and the layers from mixing. r²SCAN took the lowest of 3 such stacks, tried 14 local disturbances on it (none of the last round lowered it by over 0.06 eV), and relaxed its atoms and period. It is one model, and a real interface has many structures.", "method": "Plane-wave PAW DFT, with waves that fade out about a cutoff of 510 eV and end at 561, a shifted 2×2×1 k-mesh and 0.2 eV of Gaussian smearing, extrapolated to none. The meta-GGA r²SCAN and the screened hybrid HSE06 each relaxed all the atoms, and the meta-GGA LAK is a single point on r²SCAN's structures. Each functional's last run had a search for lower electronic states, and a free spin unless a note says otherwise. A hybrid gives the oxide the widest gap of these, and is the least suited to the metal. The learned potential PET-MAD relaxed 13 starts at this site. r²SCAN relaxed 1 of the resulting forms, and then the lowest with its ions moved as for a higher and a lower charge. HSE06 began from r²SCAN's lowest, from any near rival of another charge, and with those moves if a level lay near the Fermi level. Before r²SCAN's lowest form was chosen, another learned potential relaxed 64 distortions of the best so far, which gave no new form to try. The lattice is the clean stack's. Every formation energy includes r²SCAN's step to a 4×4×1 mesh, which is +0.02 eV. The oxide's band edges are its bulk's in the same functional, lined up by the potential at its inner atoms. The cell is neutral, so any charge on the defect comes from the electrodes, whose Fermi level sets it. Every value is for this cell's 9.4 × 10¹³ defects per cm², with no correction to a lone defect. Inside the oxide that density favours smaller charges, lowers a positive defect's levels and raises a negative one's. No value has vibrations or temperature.", "known_errors": "Against 10 measured barriers for electrons, in stacks with stoichiometric interfaces, HSE06 was 1.34 eV off on average (42% of their size), mostly too low. That failed our check, as it did no better between like cases than predicting no change. Against 8 measured barriers for electrons, in stacks with oxidised interfaces, HSE06 was 0.80 eV off on average (25% of their size), mostly too low. That failed our check, as it did no better between like cases than predicting no change. A defect's shift of the barrier had the measured sign in 9 of 9 cases in HSE06, as a median over sites, though 7 of those medians were under 0.1 eV. No formation energy or size of a shift was checked. Where this model's barriers differ from a real gate's, a defect inside the oxide can take another charge there, and its energy differs by about its charge times that. In r²SCAN, doubling the cell's area (at one k-point) lowered the formation energies of charged defects inside the oxide by 0.07 to 0.21 eV in HfO₂ (four cases, averaging 3.5% of their mean size) and by 0.4 to 0.5 eV in SiO₂ (three, 23%). It moved two in amorphous Al₂O₃ by −0.1 and +0.7 eV, the second of which had rebuilt the small cell's glass, and two at an interface by up to 0.06 eV. A harder search, from other random starts, agreed within 0.02 eV in 22 of 23 sampled cases, and lowered one O vacancy in a glass by 1.4 eV (23%). Both used only PET-MAD. Further starts from another learned potential lowered 5 of 50 cases by over 0.1 eV, by a median of 0.4 eV (19%) and up to 4.8, and the method says whether this case had those. No search annealed, so a lower form can still be missed, above all in a glass.", "conventions": "A formation energy exchanges atoms with N₂ molecules and O₂ molecules. Edges and peaks count from the Fermi level, and the near atoms' places from the defect, with z rising through the oxide from interface 1 to 2. The barrier runs from the Fermi level to the oxide's conduction edge, and HSE06's is for its own relaxed stack. The bands' shift fades towards a far electrode because the two are shorted. A peak is one in the density of Kohn–Sham states on the oxide's atoms near the defect, between −5 and +2.8 eV, and isn't a charge transition level. An orbital of both spins that lay wholly on those atoms would count as two states. The defect's charge state counts from the clean site, and is inferred from the count of electrons, the spin and the electrode's gain of Bader electrons, where those agree. Other charge states are given if they were found within 0.7 eV in r²SCAN, or 0.35 in HSE06. The electrode's gain is a tenth to four fifths of the charge, since the oxide's polarisation offsets part of it, and its outer layer can take part.", "the_site_in_the_clean_stack_in_r²SCAN": [{"atom": "O155", "bonds_angstrom": ["Hf 2.04", "Hf 2.05", "Hf 2.14"], "bader_charge": -1.34}], "formation_energy_eV": {"HSE06": 3.59, "LAK": 3.68, "r²SCAN": 3.55}, "inferred_charge_state": {"HSE06": "−1", "LAK": "−1", "r²SCAN": "−1"}, "electron_barrier_of_the_clean_interface_eV": {"HSE06": 1.46, "LAK": 1.26, "r²SCAN": 1.12}, "agreement_of_the_functionals": {"formation_energy": "the same sign in all, with a spread of 0.13 eV, or 4% of its mean size"}, "relaxed_structure": {"HSE06": {"bonds_angstrom": {"N244": {"Hf139": 1.99, "Hf163": 2.0, "Hf158": 2.07}}, "largest_move_of_a_host_atom_angstrom": {"within 5 Å": 0.1, "beyond": 0.05}, "near_atoms_angstrom": {"N244": [0.0, 0.0, 0.0], "Hf139": [0.84, -1.0, -1.5], "Hf163": [-0.04, 1.72, 1.03], "Hf158": [-1.72, -0.97, 0.61], "O145": [-0.56, -2.49, -0.5], "O166": [-1.84, 0.76, 1.71], "O142": [-2.7, 0.01, -0.91], "O143": [2.69, 0.0, -0.96], "O179": [0.82, 0.76, 2.64], "O131": [0.87, 0.74, -2.66], "O175": [-0.42, -1.9, 2.21], "O151": [1.26, 2.66, -0.45], "O147": [-1.4, 2.67, -0.51], "O149": [2.1, -2.41, -0.44], "Hf161": [0.8, -3.26, 1.04], "O127": [-0.48, -1.87, -3.0], "O171": [2.22, -1.87, 2.08]}}, "r²SCAN": {"bonds_angstrom": {"N244": {"Hf139": 1.99, "Hf163": 2.0, "Hf158": 2.08}}, "largest_move_of_a_host_atom_angstrom": {"within 5 Å": 0.1, "beyond": 0.04}}}, "electrons": {"HSE06": {"oxide_edges_nearest_the_defect_in_the_clean_stack_eV": {"valence": -4.21, "conduction": 1.47}, "those_edges_as_the_layer_of_defects_shifts_them_eV": {"valence": -3.93, "conduction": 1.76}, "peaks_that_it_adds_in_that_gap": [{"eV": -3.35, "state": "filled", "states_on_the_near_atoms": 1.7, "mostly_on": ["N244"]}, {"eV": -2.91, "state": "filled", "states_on_the_near_atoms": 1.9, "mostly_on": ["N244"]}], "bader_electrons_gained_by_the_electrode": -0.27, "bader_charges": {"N244": -1.7, "Hf139": 2.68, "Hf163": 2.69, "Hf158": 2.71}, "their_changes_from_the_clean_stack": {"Hf139": -0.1, "Hf163": -0.08, "Hf158": -0.06}, "spin_on_the_near_atoms_muB": 0.0, "shift_of_the_oxide's_bands_eV_by_distance_from_that_interface": {"4 Å": 0.1, "7 Å": 0.23, "11 Å": 0.28, "14 Å": 0.2, "17 Å": 0.1}}, "LAK": {"oxide_edges_nearest_the_defect_in_the_clean_stack_eV": {"valence": -3.53, "conduction": 1.27}, "those_edges_as_the_layer_of_defects_shifts_them_eV": {"valence": -3.23, "conduction": 1.58}, "peaks_that_it_adds_in_that_gap": [{"eV": -2.75, "state": "filled", "states_on_the_near_atoms": 1.7, "mostly_on": ["N244"]}, {"eV": -2.34, "state": "filled", "states_on_the_near_atoms": 1.9, "mostly_on": ["N244"]}], "bader_electrons_gained_by_the_electrode": -0.25, "bader_charges": {"N244": -1.72, "Hf139": 2.69, "Hf163": 2.7, "Hf158": 2.72}, "their_changes_from_the_clean_stack": {"Hf139": -0.09, "Hf163": -0.08, "Hf158": -0.06}, "spin_on_the_near_atoms_muB": 0.0, "shift_of_the_oxide's_bands_eV_by_distance_from_that_interface": {"4 Å": 0.11, "7 Å": 0.25, "11 Å": 0.31, "14 Å": 0.23, "17 Å": 0.12}}, "r²SCAN": {"oxide_edges_nearest_the_defect_in_the_clean_stack_eV": {"valence": -3.46, "conduction": 1.13}, "those_edges_as_the_layer_of_defects_shifts_them_eV": {"valence": -3.16, "conduction": 1.42}, "peaks_that_it_adds_in_that_gap": [{"eV": -2.76, "state": "filled", "states_on_the_near_atoms": 2.1, "mostly_on": ["N244"]}, {"eV": -2.32, "state": "filled", "states_on_the_near_atoms": 1.8, "mostly_on": ["N244"]}], "bader_electrons_gained_by_the_electrode": -0.23, "bader_charges": {"N244": -1.67, "Hf139": 2.63, "Hf163": 2.65, "Hf158": 2.67}, "their_changes_from_the_clean_stack": {"Hf139": -0.1, "Hf163": -0.08, "Hf158": -0.06}, "spin_on_the_near_atoms_muB": 0.0, "shift_of_the_oxide's_bands_eV_by_distance_from_that_interface": {"4 Å": 0.11, "7 Å": 0.24, "11 Å": 0.29, "14 Å": 0.22, "17 Å": 0.11}}}, "run_times": ["search of the defect's forms with the learned potential PET-MAD (243 atoms): 112 s on 16 vCPUs (AMD EPYC).", "relaxation with r²SCAN (243 atoms): 127 s on 16 vCPUs (AMD EPYC).", "single point with r²SCAN, 4 runs (243 atoms): 264 to 956 s each on 32 vCPUs (AMD EPYC, Intel Xeon).", "relaxation with r²SCAN, 3 runs (243 atoms): 359 to 681 s each on 32 vCPUs (AMD EPYC).", "relaxations with a learned potential, and not DFT (243 atoms): 14 s on one shared H100.", "single point with HSE06, 3 runs (243 atoms): 216 to 246 s each on one H200.", "relaxation with HSE06 (243 atoms): 44 s on one H100.", "relaxation with HSE06 (243 atoms): 66 s on one H200.", "single point with LAK, 2 runs (243 atoms): 887 to 2,598 s each on 32 vCPUs (AMD EPYC, Intel Xeon)."]}